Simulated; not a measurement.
{"formula": "Zr4SbAsP2", "space_group": "P-6m2", "property": "surface energy and work function", "of": {"face": "(0 0 0 1)", "termination": "half a plane of Sb, with Zr at 1.98 Å beneath it as cut"}, "method": {"name": "r²SCAN on a slab", "program": "dft", "known_error": "In our r²SCAN tests, work functions were 0.2 eV too low on average and up to 0.7 (37 faces of 16 crystals), and five elements' mean surface energies within 21% of measurement; compounds' are untested."}, "notes": ["The surface stress is rough: in our test on one face of a metal, it went from 0.8 to 1.9 N/m with the mesh and the thickness.", "The cut leaves half of one plane on each side, and a face that ends in a whole plane can have very different values.", "The cut breaks 24.1 Zr–Sb (2.95 Å) bonds per nm², for the two new faces together.", "The slab is bare and stoichiometric. A learned potential (PET-OMat) chose its cut and starting positions, from which r²SCAN relaxed it. A reconstruction may have been missed, and no other thickness was tried.", "The values leave out spin–orbit coupling."], "structure": {"cell": {"a": 3.795, "c": 13.062}, "sites": [["Zr", "2g", 0, 0, 0.3661], ["Zr", "2h", "1/3", "2/3", 0.1517], ["Sb", "1a", 0, 0, 0], ["As", "1d", "1/3", "2/3", 0.5], ["P", "2i", "2/3", "1/3", 0.258]], "relaxed_in": "r²SCAN", "starting_structure": "a calculated one from the Open Quantum Materials Database", "slab": {"atoms": 16, "thickness_A": 13.1, "surface_cell": {"a": 3.79, "b": 6.57, "gamma": 90.0}}}, "values": {"surface_energy_J_per_m2": 1.65, "work_function_eV": 5.18, "tensile_surface_stress_averaged_over_directions_N_per_m": 3.0, "outer_atoms_move_out_from_slab_middle_A": {"Sb": 0.05}}, "ground_state": {"method": "r²SCAN", "program": "dft", "energy_above_hull_meV_per_atom": 3, "magnetic_order": "none"}, "notes_on_the_results": {"notes": ["Another cut of this face gives 2.02 J/m², as the mean of its two sides."]}, "run_times": {"this_property": ["The learned potential PET-OMat, first guess at the structure, which DFT may not use (8 atoms): 15 s on 4 vCPUs (AMD EPYC).", "The learned potential PET-OMat, screening and relaxations of candidate slabs, 3 runs (at most 112 atoms): from 18 s (1 face) to 2.0 min (13 faces) on 16 vCPUs, summing to 3.4 min.", "r²SCAN relaxation in a fixed cell, 3 runs (cell with vacuum): from 19 s (16 atoms, 60 k-points, 6 steps) to 50 s (32 atoms, 30 k-points, 4 steps) on 16 vCPUs, summing to 1.9 min.", "r²SCAN relaxation in a fixed cell (8 atoms, 100 k-points, cell with vacuum, 4 steps): 29 s on 4 vCPUs (Intel Xeon).", "r²SCAN single point, 4 runs: from 25 s (16 atoms, 675 k-points) to 90 s (32 atoms, 75 k-points, cell with vacuum) on 16 vCPUs, summing to 3.4 min.", "r²SCAN single point, 4 runs (8 atoms): from 11 s (225 k-points, cell with vacuum) to 4.1 min (1,260 k-points) on 4 vCPUs, summing to 7.7 min.", "Together these used 2.9 vCPU-hours.", "These runs were for 4 cuts of its faces together."]}}